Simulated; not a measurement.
{"formula": "RbTcF6", "space_group": "R-3m", "property": "relaxed structure and formation energy", "method": {"name": "r²SCAN", "program": "dft", "known_error": "On oxides and halides in our tests, it missed measured formation enthalpies by 0.07 eV per atom and volumes by 1% on average. Its competing phases and elements may have used any of our builds. Put on one zero, their energies agreed within 0.13 meV per atom in nine of ten, but about one magnetic run in fifty ended in another state."}, "notes": ["A learned potential took the relaxation's first steps, and DFT finished it. No distortion of lower symmetry was looked for, except any that an order of spins or orbitals brings, so the crystal may be unstable against one.", "The hull is built from a list of measured and predicted phases of these elements, in the same method. Most of those were relaxed by a learned potential and then loosely by DFT, which in a few left the potential's cell as it was.", "In our tests the cohesive energies of 22 transition metals missed by 0.4 eV per atom on average, and a compound carries its elements' errors in proportion.", "The density takes Tc's mass number as 98.", "The formation energy is relative to bcc Rb, hcp Tc and F₂ molecules.", "Our list of phases has no other structure of this formula, so none was compared.", "Technetium has no stable isotope, so this crystal is radioactive.", "r²SCAN can choose the wrong magnetic order, or give one to a crystal that really has none."], "caution": "Some of these results are doubtful; see the notes after them.", "structure": {"cell": {"a": 7.72, "c": 7.607}, "sites": [["Rb", "3a", 0, 0, 0], ["Tc", "3b", 0, 0, 0.5], ["F", "18h", 0.1136, 0.8864, 0.6451]], "relaxed_in": "r²SCAN", "before_relaxation": {"source": "a calculated one from the Alexandria database", "space_group": "R-3m", "cell": {"a": 7.879, "c": 7.847}, "sites": [["Rb", "3a", 0, 0, 0], ["Tc", "3b", 0, 0, 0.5], ["F", "18h", 0.1131, 0.8869, 0.6427]]}}, "values": {"formation_energy_eV_per_atom": -2.61, "energy_above_hull_meV_per_atom": 0, "cohesive_energy_eV_per_atom": 4.14, "band_gap_eV": 0.34, "gap_is_direct": true, "least_direct_gap_eV": 0.34, "density_g_per_cm3": 3.77, "volume_Å3_per_atom": 16.36, "magnetic_order": "ferromagnetic", "kind_of_order_is_decided_in_this_method": false, "net_moment_μB_per_formula_unit": 2.0, "dimensions_of_bonding": 3, "is_polar": false, "nearest_neighbours_Å": {"Tc–F": 1.88, "Rb–F": 2.94}, "neighbours": {"Rb": "12 F (6 at 2.94 and 6 at 3.10 Å)", "Tc": "6 F at 1.88 Å [TcF₆ octahedron]", "F": "1 Tc at 1.88 Å and 2 Rb at 2.94 and 3.10 Å"}, "shortest_distances_of_other_pairs_Å": {"Rb–Tc": 3.8}, "lowest_mixture_of_other_formulas": [{"formula": "Rb2TcF6", "space_group": "P-3m1", "share_of_atoms": 0.562, "formation_energy_eV_per_atom": -2.873}, {"formula": "TcF6", "space_group": "Pnma", "share_of_atoms": 0.438, "formation_energy_eV_per_atom": -2.158, "structure_is_from": "the Materials Project"}], "energy_above_that_mixture_meV_per_atom": -50}, "notes_on_the_results": {"notes": ["The relaxed crystal is itself among the listed phases, one built by analogy with a form of RbRuF₆.", "The magnetic order is undecided, since the lowest states are too close to rank with confidence.", "A distortion to a lower symmetry strains the crystal by up to 2.4% and shifts atoms by up to 0.03 Å, which is averaged out in the structure that is given. Before that averaging, Tc has 6 F (4 at 1.86 and 2 at 1.91 Å).", "The band gap is direct, at the zone-boundary point k = (0.5, 0.5, 0). Both edges of the gap belong to the majority spin. Here k is in the reciprocal axes of the conventional cell.", "Without a U, the gap in r²SCAN of a compound with moments on an open d shell can be several times too narrow."]}, "run_times": {"relaxation_and_ground_state": ["The learned potential PET-MAD, first guess at the structure, which DFT may not use (8 atoms): 12 s on 4 vCPUs (AMD EPYC).", "r²SCAN single point, 6 runs (spin-polarised): from 16 s (8 atoms, 175 k-points, light settings) to 36 s (8 atoms, 432 k-points, light settings) on 4 vCPUs (Intel Xeon), summing to 2.6 min.", "r²SCAN single point, 2 runs (spin-polarised): 15 s (8 atoms, 800 k-points) and 31 s (32 atoms, 108 k-points, light settings) on 16 vCPUs (Intel Xeon).", "r²SCAN relaxation (8 atoms, 320 k-points, spin-polarised, 4 steps): 20 s on 16 vCPUs (Intel Xeon).", "r²SCAN single point, 7 runs (8 atoms, light settings): from 9 s (250 k-points) to 32 s (175 k-points, spin-polarised) on 4 vCPUs (Intel Xeon), summing to 1.9 min.", "r²SCAN single point, 9 runs (spin-polarised): from 5 s (16 atoms, 80 k-points, light settings) to 30 s (16 atoms, 168 k-points) on 16 vCPUs, summing to 2.4 min.", "r²SCAN relaxation, 2 runs (spin-polarised): 19 s (16 atoms, 75 k-points, 7 steps) and 60 s (8 atoms, 160 k-points, 15 steps) on 16 vCPUs (Intel Xeon).", "r²SCAN single point with band energies, 3 runs (8 atoms, 324 k-points, spin-polarised): from 8 s (bands at 34 k-points) to 10 s (bands at 15 k-points) on 16 vCPUs, summing to 28 s.", "Together these used 1.7 vCPU-hours."]}}